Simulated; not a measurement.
{"formula": "Ti0.75Cr0.25Rh3", "space_group": "Pm-3m", "property": "random alloy", "of": {"alloy": "Ti1-xCrxRh3", "x": 0.25}, "method": {"name": "r²SCAN on a special quasirandom cell of 64 atoms, at 0 K and without the entropy of mixing", "program": "The DFT code, and icet 4.0 for the arrangement", "known_error": "We have no test on such alloys, and in our tests on eight alloys of two metals, the mixing energy missed the measured or fitted one by 17 meV per atom on average, and by 48 in Cu–Au."}, "notes": ["Those differ slightly, which adds to the error of any difference between the runs, and can by itself fail a check.", "In our tests on metals, r²SCAN made strong magnets' moments 14% too large on average, and gave moments to many that have no magnetic order, which can also shift a mixing energy.", "The cell holds only 4 Cr atoms, so it is a rough stand-in for a random alloy.", "The distances are means over each shared site's 12 nearest atoms.", "The formation energy is relative to ω-Ti (lower in r²SCAN than its usual form), antiferromagnetic bcc Cr and fcc Rh.", "Our list of phases has no other structure of this formula, so none was compared.", "r²SCAN puts the magnetic metals Cr, Fe and Co too low in energy beside many of their compounds, so one that has been made can seem unstable, most of all where that element is among its competing phases. In our tests, the formation energies of CoSb, Co₂P, Zr₂Co, HfCo₂, FeGe, FeSi and Cr₃Si lay about 0.1 to 0.2 eV per atom above measured ones, but those of Pt's alloys with Cr or Fe (CrPt₃, FePt, FePt₃ and Fe₃Pt) lay about as far below."], "values": {"mixing_energy_meV_per_atom": 6.9, "interaction_parameter_eV_per_shared_site": 0.147, "formation_energy_eV_per_atom": -0.535, "net_spin_moment_μB_per_atom": null, "mean_sizes_of_spin_moments_in_atomic_spheres_μB": {"Ti": 0.1, "Cr": 2.61}, "density_g_per_cm3": 10.72, "volume_Å3_per_atom": 13.84, "volume_above_vegards_law_percent": 0.0, "mean_nearest_neighbour_distances_Å": {"Ti–Rh": 2.7, "Cr–Rh": 2.68}}, "structure": {"cell": {"a": 3.812}, "sites": [[{"Ti": 0.75, "Cr": 0.25}, "1a", 0, 0, 0], ["Rh", "3c", 0, 0.5, 0.5]], "relaxed_in": "r²SCAN", "starting_structure": "one between the relaxed TiRh3 and CrRh3, both begun in the structure of TiRh3, which is a measured one from the Crystallography Open Database"}, "ground_state": {"method": "r²SCAN", "program": "dft", "energy_above_hull_meV_per_atom": 7}, "notes_on_the_results": {"notes": ["The mixing energy takes the end members on their usual meshes, and would be 7.2 meV per atom with them on the cell's own k-points. In our tests on small cells of metals, the k-points left errors of up to 4 meV per atom in the mixing energy.", "The cell's spins were started in the antiferromagnetic order that was found for CrRh3. No other start was tried, so a lower state may exist, and a real alloy's spins may be disordered. The mixing energy is taken from each end member's own lowest state, which for TiRh3 has no moments.", "The cell's net moment of 0.04 μB per atom doesn't count as a value, since it depends on how this one arrangement shares the atoms between the two directions of spin.", "The structure is the supercell's average, in TiRh3's symmetry, and the atoms lie up to 0.02 Å from its sites. A learned potential took the relaxation's first steps, and DFT finished it."]}, "run_times": {"this_property": ["r²SCAN single point, 27 runs: from 4 s (4 atoms, 256 k-points, spin-polarised) to 23 s (8 atoms, 432 k-points, spin-polarised, light settings) on 4 vCPUs (AMD EPYC), summing to 3.9 min.", "r²SCAN single point (64 atoms, 5×5×5 k-mesh, spin-polarised): 6.8 min on 32 vCPUs (AMD EPYC).", "r²SCAN relaxation, 3 runs (4 atoms): from 5 s (686 k-points, 5 steps) to 12 s (3,456 k-points, 4 steps) on 4 vCPUs (AMD EPYC), summing to 27 s.", "r²SCAN relaxation, 2 runs (spin-polarised): 9 s (4 atoms, 4,000 k-points, 5 steps) and 12 min (64 atoms, 60 k-points, 4 steps) on 16 vCPUs (AMD EPYC).", "r²SCAN single point with band energies (4 atoms, 864 k-points, bands at 140 k-points): 5 s on 4 vCPUs (AMD EPYC).", "r²SCAN single point with band energies (8 atoms, 2,000 k-points, bands at 72 k-points, spin-polarised): 13 s on 16 vCPUs (AMD EPYC).", "The learned potential PET-OMat, first guess at the structure, which DFT may not use (4 atoms): 13 s on 4 vCPUs (AMD EPYC).", "r²SCAN single point, 2 runs (4 atoms, spin-polarised): 5 s (256 k-points) and 6 s (9×9×9 k-mesh, light settings) on 4 vCPUs (AMD EPYC).", "The learned potential PET-OMat, relaxations of the shaken end members, with the choice of their supercell (64 atoms): 24 s on 4 vCPUs (AMD EPYC).", "icet and the learned potential PET-OMat, search for a special quasirandom structure, and its relaxation to start DFT from (64 atoms): 22 s on 4 vCPUs (AMD EPYC).", "Together these used 7.2 vCPU-hours.", "Its runs, timed or not, include those on its pure end members."]}}